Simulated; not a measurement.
{"formula": "Co2Ni7", "space_group": "P-31m", "property": "plasma frequency and Fermi velocity", "method": {"name": "r²SCAN", "program": "The DFT code and BoltzTraP2 26.3.1", "known_error": "In our tests on 28 metals, its plasma frequencies missed the measured ones by 13% in the median and were mostly too high, most of all in the magnets Fe and FeSn, at 1.7 and 2.6 times the measured."}, "notes": ["BoltzTraP2 interpolated the bands from 1720 irreducible k-points. The sums over the Fermi surface are at 300 K, without spin–orbit coupling. The plasma frequency is Drude's, unscreened. All electrons are taken to have one mean free path λ, which isn't calculated. Correlations that make electrons heavier are left out.", "These are the figures of the magnetic order that is given, and can change much with that order.", "The remaining notes are on the crystal's structure and ground state.", "r²SCAN puts the magnetic metals Cr, Fe and Co too low in energy beside many of their compounds, so one that has been made can seem unstable, most of all where that element is among its competing phases.", "r²SCAN can give a metal moments that are too large, or that the real one lacks, and can choose the wrong order."], "structure": {"cell": {"a": 4.256, "c": 6.049}, "sites": [["Co", "2c", "1/3", "2/3", 0], ["Ni", "1a", 0, 0, 0], ["Ni", "6k", 0.3355, 0, 0.3322]], "relaxed_in": "r²SCAN", "starting_structure": "a calculated one from the Alexandria database"}, "values": {"plasma_frequency_eV": 6.32, "rms_fermi_velocity_1e5_m_per_s": 4.09, "resistivity_times_mean_free_path_1e-16_ohm_m2": 7.53, "lowest_plasma_frequency_eV": 6.0, "highest_plasma_frequency_eV": 6.48, "resistivity_times_mean_free_path_along_best_axis_1e-16_ohm_m2": 6.75, "resistivity_times_mean_free_path_along_worst_axis_1e-16_ohm_m2": 9.81, "spin_polarisation_of_current_percent": 70}, "ground_state": {"method": "r²SCAN", "program": "dft", "energy_above_hull_meV_per_atom": 13, "magnetic_order": "ferromagnetic"}, "notes_on_the_results": {"notes": ["The plasma frequency is 6.48 eV in the ab plane and 6.00 along c, with a root mean square of 6.32.", "The resistivity times λ is 6.75 × 10⁻¹⁶ Ω m² in the ab plane and 9.81 along c, with a harmonic mean of 7.53.", "The mean plasma frequency is 5.82 eV for the majority spin and 2.47 eV for the minority spin, which add in squares. In these sums the two spins have 0.14 and 0.83 states per eV and atom, with root-mean-square velocities of 9.91 and 1.72 × 10⁵ m/s. With one relaxation time, the current's spin polarisation is 70%, in favour of the majority spin."]}, "run_times": {"this_property": ["r²SCAN single point with band energies, 12 runs (9 atoms, 1,152 k-points, spin-polarised): from 16 s (bands at 110 k-points) to 26 s (bands at 344 k-points) on 16 vCPUs (AMD EPYC), summing to 4.6 min.", "BoltzTraP2, band interpolation and Boltzmann transport, 4 runs (9 atoms, 21 bands): from 35 s (250 irreducible k-points) to 55 s (1,720 irreducible k-points) on 4 vCPUs (AMD EPYC), summing to 3.0 min.", "Together these used 85 vCPU-minutes."]}}